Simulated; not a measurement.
{"formula": "LaNiCuGaSn", "space_group": "P4/nmm", "property": "relaxed structure and formation energy", "method": {"name": "r²SCAN", "program": "dft", "known_error": "On alloys and other crystals with few anions or none in our tests, it missed measured formation enthalpies by 0.05 eV per atom and volumes by 1.5% on average. Its competing phases and elements may have used any of our builds. Put on one zero, their energies agreed within 0.13 meV per atom in nine of ten, but about one magnetic run in fifty ended in another state."}, "notes": ["A learned potential took the relaxation's first steps, and DFT finished it. No distortion of lower symmetry was looked for, except any that an order of spins or orbitals brings, so the crystal may be unstable against one.", "The values with spin–orbit coupling rest on a further run, with no atom moved. All the others leave it out.", "The hull is built from a list of measured and predicted phases of these elements, in the same method. Most of those were relaxed by a learned potential and then loosely by DFT, which in a few left the potential's cell as it was.", "In our tests the cohesive energies of 22 transition metals missed by 0.4 eV per atom on average, and a compound carries its elements' errors in proportion.", "The states at the Fermi level are averaged over about 0.1 eV.", "Our list of phases has no other structure of this formula, so none was compared.", "r²SCAN puts grey tin, the reference for Sn, about 0.1 eV per atom too far below white tin, the metal (against the real difference in Mehl et al., arXiv:2010.07168). So a metal's formation energy can be about 0.1 eV too high for each Sn atom, as our fit to measured intermetallics also finds, with a wide scatter. That changes its energy above the hull only where elemental Sn is a competing phase."], "values": {"formation_energy_eV_per_atom": -0.516, "energy_above_hull_meV_per_atom": 50, "cohesive_energy_eV_per_atom": 4.23, "band_gap_eV": 0.0, "states_at_fermi_level_per_eV_per_atom": 0.59, "unenhanced_sommerfeld_coefficient_mJ_per_K2_per_mol_of_atoms": 1.4, "density_g_per_cm3": 7.75, "volume_Å3_per_atom": 19.26, "magnetic_order": "none", "formation_energy_with_spin_orbit_eV_per_atom": -0.517, "band_gap_with_spin_orbit_eV": 0.0, "states_at_fermi_level_with_spin_orbit_per_eV_per_atom": 0.59, "dimensions_of_bonding": 3, "is_polar": false, "nearest_neighbours_Å": {"Ni–Ga": 2.39, "Cu–Ga": 2.51, "Ni–Sn": 2.6, "La–Cu": 3.22}, "neighbours": {"La": "4 Cu at 3.22 Å, 4 Ga at 3.30 Å, 4 Ni at 3.35 Å and 4 Sn at 3.44 Å", "Ni": "1 Ga at 2.39 Å, 4 Sn at 2.60 Å and 4 La at 3.35 Å", "Cu": "4 Ga at 2.51 Å, 4 Cu at 3.10 Å and 4 La at 3.22 Å", "Ga": "1 Ni at 2.39 Å, 4 Cu at 2.51 Å and 4 La at 3.30 Å", "Sn": "4 Ni at 2.60 Å, 4 Sn at 3.10 Å and 4 La at 3.44 Å [distorted cuboctahedron]"}, "shortest_distances_of_other_pairs_Å": {"Ga–Ga": 3.95}, "lowest_mixture_of_other_formulas": [{"formula": "LaNi2Ga3", "space_group": "Cmcm", "share_of_atoms": 0.4, "formation_energy_eV_per_atom": -0.612, "structure_is_by_analogy": true}, {"formula": "LaNiCuSn2", "space_group": "P4/nmm", "share_of_atoms": 0.333, "formation_energy_eV_per_atom": -0.563, "structure_is_from": "OQMD"}, {"formula": "LaCuSn", "space_group": "P6_3/mmc", "share_of_atoms": 0.2, "formation_energy_eV_per_atom": -0.668, "structure_is_from": "the Materials Project"}, {"formula": "Cu", "share_of_atoms": 0.067}], "energy_above_that_mixture_meV_per_atom": 50}, "structure": {"origin_choice": 2, "cell": {"a": 4.383, "c": 10.025}, "sites": [["La", "2c", 0.25, 0.25, 0.2353], ["Ni", "2c", 0.25, 0.25, 0.639], ["Cu", "2a", 0.75, 0.25, 0], ["Ga", "2c", 0.25, 0.25, 0.8776], ["Sn", "2b", 0.75, 0.25, 0.5]], "relaxed_in": "r²SCAN", "before_relaxation": {"source": "a calculated one from the Open Quantum Materials Database", "space_group": "P4/nmm", "origin_choice": 2, "cell": {"a": 4.394, "c": 10.098}, "sites": [["La", "2c", 0.25, 0.25, 0.2354], ["Ni", "2c", 0.25, 0.25, 0.6402], ["Cu", "2a", 0.75, 0.25, 0], ["Ga", "2c", 0.25, 0.25, 0.8762], ["Sn", "2b", 0.75, 0.25, 0.5]]}}, "notes_on_the_results": {"notes": ["The formation energy is relative to double hcp La, ferromagnetic fcc Ni, fcc Cu, α-Ga and grey Sn.", "No lower state came from starting with parallel or opposed spins."]}, "run_times": {"relaxation_and_ground_state": ["The learned potential PET-OMat, first guess at the structure, which DFT may not use (10 atoms): 10 s on 4 vCPUs (AMD EPYC).", "r²SCAN single point, 8 runs (10 atoms): from 6 s (192 k-points, light settings) to 31 s (192 k-points, spin-polarised, light settings) on 4 vCPUs, summing to 2.1 min.", "r²SCAN single point, 4 runs (20 atoms, spin-polarised, light settings): from 15 s to 48 s (both of those: 96 k-points) on 16 vCPUs, summing to 99 s.", "r²SCAN relaxation (10 atoms, 196 k-points, 5 steps): 27 s on 4 vCPUs (Intel Xeon).", "r²SCAN single point with band energies (10 atoms, 256 k-points, bands at 126 k-points): 15 s on 16 vCPUs (Intel Xeon).", "r²SCAN single point with density of states (10 atoms, 147 k-points, 1,176-point k-mesh for the density of states): 14 s on 16 vCPUs (Intel Xeon).", "r²SCAN+SOC single point with density of states (10 atoms, 147 k-points, 1,176-point k-mesh for the density of states): 21 s on 16 vCPUs (AMD EPYC).", "Together these used 51 vCPU-minutes."]}}